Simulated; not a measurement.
{"material": "amorphous Sn₀.₆Ta₀.₄O₂.₂ on 4H-SiC", "family": "amorphous insulators on GaN and silicon carbide", "design": {"channel": "4H-SiC", "host": "Sn", "guest": "Ta", "share": 0.4, "nitrogen": 0}, "what": "band alignment of amorphous Sn₀.₆Ta₀.₄O₂.₂ on 4H-SiC(0001)", "method": "The line-up is the mean of 10 stacks in r²SCAN, and the insulator's edges are the median of 6 vibrating cells in dielectric-dependent PBE0. All were quenched with the learned potential PET-MAD. The channel's edges are HSE06's, with spin–orbit coupling. The code is our DFT code, but for the channel's lattice and spin–orbit shift and the permittivity, which are VASP's. The interfaces are abrupt, with no interlayer. A stack has a gap if r²SCAN gives it over 0.3 eV at its one k-point. The others are averaged in, and the barriers are unsound if they are the majority. The optical permittivity is from r²SCAN in VASP.", "check_against_measurements": {"summary": "Barriers for holes were compared with 18 photoemission values from three groups, mostly of simple oxides on GaN. A change of insulator within one group's values was 0.63 eV off, against 1.03 eV for predicting no change, but among the metal oxides alone it was hardly better than predicting no change. Barriers for electrons failed the same check (1.6 eV off, no better than no change), and oxynitrides, the interface's own dipole and the other properties are unchecked.", "properties": {"barrier for holes": {"bar": "missed, with an error in a change of 0.63 eV, where 0.5 was allowed and predicting no change gives 1.03", "least_change_taken_as_resolved": "0.65 eV"}}, "failed": {"barrier for electrons": "an error in a change of 1.63 eV, against a bar of 0.50 and 1.60 for predicting no change"}}, "known_limit": "Against 12 measured cases on GaN and SiC, ten of this method's conduction edges were within about 0.8 eV, as often high as low. MgO's was about 3 eV too low, and that of an oxide of Al and Ti 1.5 eV too high. So a change in the barrier for electrons between insulators was no better than predicting none.", "caveats": ["By our own rule, a cell is partly crystallised if its cations' strongest Bragg peak is over half a perfect crystal's. Glassy ones have 0.15 to 0.4 of it, and some lie between.", "The hybrid's gaps of these glasses can miss those of real films by about 2 eV either way. Silica's is 9.9 eV against a measured 8.9 (Afanas'ev and Stesmans, 2000), and MgO's barriers on GaN are 2.3 eV for holes and 0.1 for electrons, against a measured 1.2 and 2.8 (Supardan and colleagues, 2019)."], "percent_of_stacks_with_a_gap": 100.0, "channel_gap_ev": 3.137, "values": {"electron_barrier_ev": -0.918, "hole_barrier_ev": 2.214, "insulator_gap_ev": 4.433, "density_g_cm3": 6.333, "optical_permittivity": 3.767}, "standard_errors_of_sampling": {"electron_barrier_ev": 0.106, "hole_barrier_ev": 0.099, "insulator_gap_ev": 0.128, "density_g_cm3": 0.106, "optical_permittivity": 0.045}, "partly_crystallised_but_counted_with_the_rest": {"stacks": "0 of 10", "cells_of_the_glass": "0 of 6"}, "definitions": "The barrier for holes is the channel's valence edge less the insulator's, and that for electrons is the insulator's conduction edge less the channel's. By our own rule, the glass's valence edge passes over one filled level for every 20 anions, which in oxides usually puts it 0.2 to 0.7 eV under the highest, and with nitrogen can put it further. Its conduction edge passes over up to as many empty levels that are spread over fewer than ten atoms.", "run_times": ["r²SCAN and HSE06 on the channel's crystal in our DFT code (8 atoms): 8 s on 16 vCPUs (Intel Xeon).", "melt, quench and vibrations of the glass with PET-MAD, 6 runs (112 atoms): 1,865 to 2,452 s each on 4 vCPUs (AMD EPYC).", "r²SCAN relaxation of the glass in our DFT code, 6 runs (112 atoms): 153 to 952 s each on 16 vCPUs (AMD EPYC, Intel Xeon).", "levels of the glass in our DFT code, once with HSE06 and twice with dielectric-dependent PBE0, 6 runs (112 atoms): 381 to 1,181 s each on 16 vCPUs (AMD EPYC, Intel Xeon).", "melt and quench of the insulator on the channel with PET-MAD, 10 runs (276 atoms): 595 to 3,825 s each on 16 vCPUs (AMD EPYC, Intel Xeon).", "r²SCAN relaxation of the stack in our DFT code, 10 runs (372 atoms): 335 to 848 s each on 16 vCPUs (Intel Xeon)."]}